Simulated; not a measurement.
{"formula": "Sc2Ni3Ga", "space_group": "P6_3/mmc", "property": "plasma frequency and Fermi velocity", "method": {"name": "r²SCAN", "program": "The DFT code and BoltzTraP2 26.3.1", "known_error": "In our tests on 28 metals, its plasma frequencies missed the measured ones by 13% in the median and were mostly too high, most of all in the magnets Fe and FeSn, at 1.7 and 2.6 times the measured."}, "notes": ["BoltzTraP2 interpolated the bands from 4131 irreducible k-points. The sums over the Fermi surface are at 300 K, without spin–orbit coupling. The plasma frequency is Drude's, unscreened. All electrons are taken to have one mean free path λ, which isn't calculated. Correlations that make electrons heavier are left out."], "structure": {"cell": {"a": 5.005, "c": 7.82}, "sites": [["Sc", "4f", "1/3", "2/3", 0.0611], ["Ni", "6h", 0.8293, 0.6586, 0.25], ["Ga", "2a", 0, 0, 0]], "relaxed_in": "r²SCAN", "starting_structure": "a calculated one from the Open Quantum Materials Database"}, "values": {"plasma_frequency_eV": 3.34, "rms_fermi_velocity_1e5_m_per_s": 3.14, "resistivity_times_mean_free_path_1e-16_ohm_m2": 14.6, "lowest_plasma_frequency_eV": 2.84, "highest_plasma_frequency_eV": 4.15, "resistivity_times_mean_free_path_along_best_axis_1e-16_ohm_m2": 9.56, "resistivity_times_mean_free_path_along_worst_axis_1e-16_ohm_m2": 19.7}, "ground_state": {"method": "r²SCAN", "program": "dft", "energy_above_hull_meV_per_atom": 0, "magnetic_order": "none"}, "notes_on_the_results": {"notes": ["The plasma frequency is 2.84 eV in the ab plane and 4.15 along c, with a root mean square of 3.34. On their own k-mesh, these sums have 0.61 states per eV and atom at the Fermi level.", "The resistivity times λ is 19.7 × 10⁻¹⁶ Ω m² in the ab plane and 9.56 along c, with a harmonic mean of 14.6."]}, "run_times": {"this_property": ["r²SCAN single point with band energies (12 atoms, 320 k-points, bands at 48 k-points): 12 s on 4 vCPUs (AMD EPYC).", "r²SCAN single point with band energies, 15 runs (12 atoms, 320 k-points): from 9 s (bands at 105 k-points) to 28 s (bands at 826 k-points) on 16 vCPUs (AMD EPYC), summing to 5.3 min.", "BoltzTraP2, band interpolation and Boltzmann transport, 5 runs (12 atoms): from 4 s (8 bands, 105 irreducible k-points) to 29 s (10 bands, 1,651 irreducible k-points) on 4 vCPUs (AMD EPYC), summing to 50 s.", "BoltzTraP2, band interpolation and Boltzmann transport (12 atoms, 9 bands, 4,131 irreducible k-points): 98 s on 32 vCPUs (Intel Xeon).", "Together these used 2.3 vCPU-hours."]}}